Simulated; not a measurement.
{"material": "amorphous Si₅₇Ca₂₄Ba₁₉ oxide", "nominal_atomic_percent": {"Ba": 7.39, "Ca": 9.34, "O": 61.09, "Si": 22.18}, "how_its_cells_were_made": "The learned potential PET-MAD-S 1.6 cooled 6 melts of about 99 atoms (starting temperature 3900 to 4300 K) at 85 to 95 K/ps, with its pressure corrected to DFT's, to 45% of their starting temperature, and then to 300 K in a few ps. VASP, in r²SCAN+rVV10 without spin, then relaxed each glass's atoms and volume at 0 K. Springs kept the hot anions from pairing. So fast a quench leaves more disorder than a real glass has, and the composition may really crystallise or unmix.", "cell": "Number 1 of 6. One cell's values scatter about the glass's.", "atoms_in_the_cell": {"Ba": 7, "Ca": 9, "O": 60, "Si": 22}, "structure": {"method": "A learned potential's quench, last relaxed in r²SCAN+rVV10 by our DFT code.", "cubic_cell_side_angstrom": 11.331, "positions_angstrom": {"Ba": [[7.76, 4.26, 5.16], [0.03, 3.3, 0.46], [2.4, 8.12, 2.12], [2.81, 0.8, 10.5], [1.4, 10.53, 5.84], [9.1, 8.12, 4.96], [10.45, 2.58, 7.54]], "Ca": [[8.23, 5.84, 1.66], [5.68, 1.72, 8.48], [5.52, 9.42, 8.11], [10.51, 10.45, 1.26], [0.49, 2.16, 4.05], [4.72, 4.31, 0.06], [9.36, 8.28, 10.53], [8.37, 10.77, 8.49], [4.41, 0.43, 2.68]], "O": [[10.48, 11.23, 7.82], [1.11, 10.25, 9.4], [3.82, 9.02, 6.73], [9.34, 5.78, 3.58], [6.36, 9.94, 4.94], [8.34, 1.75, 0.19], [8.68, 6.15, 6.54], [6.86, 2.19, 2.47], [3.42, 2.93, 5.75], [10.33, 3.78, 5.07], [0.05, 8.36, 5.84], [1.98, 3.57, 7.93], [6.35, 3.1, 10.28], [2.29, 0.71, 3.66], [3.93, 6.32, 6.85], [8.92, 3.83, 9.89], [3.44, 1.36, 7.9], [1.86, 5.69, 9.42], [5.1, 7.56, 4.89], [8.57, 10.29, 3.13], [10.41, 0.3, 4.69], [0.22, 1.38, 9.77], [0.79, 9.96, 2.84], [7.81, 0.78, 4.93], [8.38, 6.49, 9.17], [4.82, 7.28, 9.16], [7.48, 8.34, 7.44], [3.88, 6.43, 0.25], [0.23, 4.12, 2.82], [5.17, 0.98, 4.96], [0.29, 7.75, 9.12], [6.37, 5.83, 7.67], [5.05, 8.78, 11.28], [2.71, 8.42, 10.23], [6.47, 11.28, 7.14], [0.59, 0.96, 1.61], [4.33, 9.53, 3.28], [5.37, 11.13, 10.1], [1.03, 6.23, 7.01], [1.2, 1.74, 6.31], [9.24, 1.34, 2.63], [10.7, 5.26, 8.82], [9.73, 6.0, 11.24], [0.39, 8.72, 0.2], [2.82, 10.84, 1.36], [4.42, 2.64, 1.7], [6.76, 8.35, 3.01], [9.97, 10.51, 10.28], [7.3, 9.4, 10.04], [8.71, 8.52, 1.3], [2.68, 3.45, 10.55], [6.16, 4.71, 1.89], [8.04, 1.63, 8.88], [8.92, 3.77, 1.68], [6.68, 10.37, 1.17], [4.24, 4.69, 8.89], [0.37, 6.11, 4.46], [5.33, 3.49, 4.1], [6.0, 2.88, 6.56], [2.43, 7.48, 5.07]], "Si": [[1.13, 8.78, 10.14], [7.85, 2.57, 10.17], [11.08, 11.24, 9.32], [7.65, 9.39, 2.08], [6.44, 0.11, 5.55], [4.95, 2.59, 5.41], [4.84, 6.0, 8.13], [2.66, 4.29, 9.21], [9.04, 0.36, 3.92], [5.64, 3.32, 2.49], [1.62, 11.29, 2.38], [7.74, 6.77, 7.66], [4.1, 7.64, 10.61], [8.3, 2.33, 1.72], [3.82, 7.66, 5.92], [9.39, 5.38, 9.82], [5.54, 8.86, 4.01], [6.13, 9.99, 10.96], [0.92, 7.06, 5.61], [10.69, 4.91, 3.93], [2.53, 2.31, 6.99], [0.63, 6.27, 8.55]]}}, "density": {"method": "The volume that VASP's r²SCAN+rVV10 gave after the learned potential's quench.", "known_error": "It was 4% from the measured density (root mean square) in 45 oxide glasses and dense films.", "g_per_cm3": 3.31}, "thermal_conductivity": {"method": "Calculated by the harmonic theory of Allen and Feldman, in r²SCAN+rVV10 without spin, by our plane-wave PAW DFT code. That relaxed the cell's atoms again at its volume, to 0.003 eV/Å, and found its force constants by perturbation theory, at 500 eV and Γ. They were interpolated to 4×4×4 wavevectors, with the long-ranged forces of the Born charges. A mode's diffusivity sums its couplings to the others by the heat flux, and we gave that sum's delta function a Gaussian's standard deviation of 1.3 meV, which is four spacings of the lower half of the modes. The modes have Bose–Einstein statistics, and the structure is frozen at every temperature. Anharmonicity, the long free paths of sound waves, any electrons' heat and a film's interfaces are left out.", "known_error": "It usually reads low, and it failed its check on films. For about 55 bulk oxide glasses at room temperature, it gave a median 0.8 of the measured value, and 0.65 to 1.1 for eight in ten. About a quarter of those were measured as diffusivities, which we multiplied by our own heat capacities. For 19 oxide and nitride films the median was 0.8 too, but that range was 0.5 to 1.6, and it predicted the changes between one laboratory's films no better than assuming none. In–Zn and In–Ga–Zn oxides read 0.45 to 0.75, and no oxide of Hf or Zr could be checked. Other temperatures are nearly unchecked, and the cold values can be much lower still, as Si₃N₄'s was at 100 K.", "at_300_k_w_per_m_k": 0.63, "along_x_y_and_z_at_300_k_w_per_m_k": [0.682, 0.597, 0.611], "by_temperature_w_per_m_k": {"100 K": 0.347, "150 K": 0.462, "200 K": 0.538, "250 K": 0.591, "300 K": 0.63, "400 K": 0.682, "500 K": 0.714, "600 K": 0.735}}, "dielectric_response": {"method": "Perturbation theory in r²SCAN+rVV10 by our DFT code, on a shifted 2×2×2 mesh, with the ions' part from the harmonic modes at Γ. One soft mode can dominate that part in a cell.", "known_error": "These weren't themselves checked against measurements. In 356 oxide cells both constants were a median 2% above those of a method in VASP, whose static constant erred by about 25% against measured oxides. That one was 1.6 to 1.8 times too high for five of nine films with much La or Zr, and only 0.4 to 0.6 of the four highest measured constants, those of Nb₂O₅, SrTa₂O₆, LaLuO₃ and a bismuth borate.", "electronic_dielectric_constant": 2.64, "static_dielectric_constant": 8.22, "mean_born_charges_e": {"Ba": 2.61, "Ca": 2.32, "O": -1.78, "Si": 3.06}}, "run_times": ["r²SCAN+rVV10 relaxation, perturbation theory with a field and Allen–Feldman sums in our DFT code (98 atoms): 493 s on 16 vCPUs (AMD EPYC)."]}